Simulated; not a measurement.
{"formula": "LaBi3Se6", "space_group": "P2_1/m", "property": "relaxed structure and formation energy", "method": {"name": "r²SCAN+rVV10", "program": "dft"}, "notes": ["A learned potential took the relaxation's first steps, and DFT finished it. No distortion of lower symmetry was looked for, except any that an order of spins or orbitals brings, so the crystal may be unstable against one.", "The values with spin–orbit coupling rest on a further run, with no atom moved. All the others leave it out. In our tests on four compounds of Pb, formation energies lay 0.12 eV per atom below measured enthalpies on average without the coupling, and 0.03 below with it.", "The hull is built from a list of measured and predicted phases of these elements, in the same method. Most of those were relaxed by a learned potential and then loosely by DFT, which in a few left the potential's cell as it was.", "Without spin–orbit coupling, which lowers free atoms of Tl, Pb, Bi and Po, the cohesive energy is too high.", "A label such as Bi1 counts that element's sites, in the structure's order.", "The formation energy is relative to double hcp La, rhombohedral Bi and trigonal Se.", "Our list of phases has no other structure of this formula, so none was compared.", "Without spin–orbit coupling, the gap in r²SCAN+rVV10 of a compound of Pb, Bi or Po can be far wider than the real one, as it is in PbTe and Bi₂Te₃.", "With spin–orbit coupling a gap in r²SCAN+rVV10 is usually too narrow, so it needn't be nearer the real one than the gap without."], "caution": "Some of these results are doubtful; see the notes after them.", "structure": {"cell": {"a": 12.213, "b": 4.164, "c": 12.117, "beta": 108.36}, "sites": [["La", "2e", 0.1918, 0.25, 0.0419], ["Bi", "2e", 0.3385, 0.25, 0.4434], ["Bi", "2e", 0.5978, 0.25, 0.1505], ["Bi", "2e", 0.9711, 0.25, 0.6905], ["Se", "2e", 0.1193, 0.25, 0.4758], ["Se", "2e", 0.2439, 0.25, 0.8015], ["Se", "2e", 0.5723, 0.25, 0.3958], ["Se", "2e", 0.6065, 0.25, 0.9229], ["Se", "2e", 0.7701, 0.25, 0.7508], ["Se", "2e", 0.9669, 0.25, 0.1111]], "relaxed_in": "r²SCAN+rVV10", "before_relaxation": {"source": "a calculated one from the Alexandria database", "space_group": "P2_1/m", "cell": {"a": 12.311, "b": 4.214, "c": 12.383, "beta": 108.6}, "sites": [["La", "2e", 0.1921, 0.25, 0.0404], ["Bi", "2e", 0.3388, 0.25, 0.4399], ["Bi", "2e", 0.5992, 0.25, 0.1516], ["Bi", "2e", 0.9681, 0.25, 0.698], ["Se", "2e", 0.1169, 0.25, 0.4668], ["Se", "2e", 0.2413, 0.25, 0.8031], ["Se", "2e", 0.5763, 0.25, 0.4003], ["Se", "2e", 0.6062, 0.25, 0.9272], ["Se", "2e", 0.766, 0.25, 0.756], ["Se", "2e", 0.9672, 0.25, 0.1067]]}}, "values": {"formation_energy_eV_per_atom": -0.915, "energy_above_hull_meV_per_atom": 3, "cohesive_energy_eV_per_atom": 3.72, "band_gap_eV": 1.3, "gap_is_direct": false, "least_direct_gap_eV": 1.33, "density_g_per_cm3": 7.04, "volume_Å3_per_atom": 29.24, "magnetic_order": "none", "formation_energy_with_spin_orbit_eV_per_atom": -0.835, "band_gap_with_spin_orbit_eV": 0.58, "least_direct_gap_with_spin_orbit_eV": 0.76, "dimensions_of_bonding": 3, "is_polar": false, "nearest_neighbours_Å": {"Bi–Se": 2.77, "La–Se": 3.04}, "neighbours": {"La": "8 Se at 3.04 to 3.18 Å", "Bi1, Bi2 and Bi3": "6 Se at 2.77 to 3.18 Å [more Se from 3.61 Å]", "Se1": "3 Bi (1 at 2.83 and 2 at 2.87 Å)", "Se2": "3 Bi (2 at 2.78 and 1 at 3.18 Å, the nearest two 97° apart) and 1 La at 3.17 Å", "Se3": "4 Bi (2 at 2.83, 1 at 3.08 and 1 at 3.09 Å)", "Se4": "3 Bi (1 at 2.79 and 2 at 3.15 Å) and 2 La at 3.15 Å", "Se5": "3 Bi (1 at 2.77 and 2 at 3.11 Å) and 2 La at 3.18 Å", "Se6": "3 La (2 at 3.04 and 1 at 3.11 Å) and 2 Bi at 3.09 Å"}, "lowest_mixture_of_other_formulas": [{"formula": "Bi2Se3", "space_group": "R-3m", "share_of_atoms": 0.75, "formation_energy_eV_per_atom": -0.439, "structure_is_from": "the Materials Project"}, {"formula": "La2Se3", "space_group": "Pnma", "share_of_atoms": 0.25, "formation_energy_eV_per_atom": -2.356, "structure_is_by_analogy": true}], "energy_above_that_mixture_meV_per_atom": 3}, "notes_on_the_results": {"notes": ["Through its 8 Se, La shares faces with 2 La and 1 Bi, edges with 2 La and 6 Bi, and corners with 6 Bi. Through its 6 Se, Bi1 shares edges with 1 La and 6 Bi, and corners with 2 La and 3 Bi (Bi–Se–Bi 122 to 124°). Through its 6 Se, Bi2 shares edges with 3 La and 4 Bi, and corners with 2 La and 5 Bi (Bi–Se–Bi 122 to 131°). Through its 6 Se, Bi3 shares a face with 1 La, edges with 2 La and 4 Bi, and corners with 2 La and 2 Bi (Bi–Se–Bi 131°).", "No moments survive from a start with parallel spins.", "The band gap is indirect, from the zone-boundary point k = (0, 0, 0.5) to the zone-boundary point k = (0.5, 0, 0). The least direct gap lies at the zone-boundary point k = (0, 0, 0.5). Here k is in the reciprocal axes of the conventional cell.", "Its band edges weren't searched for again with spin–orbit coupling, so its gap with that may be too wide."], "on_the_method": {"known_error": "On compounds with a large volume per atom in our tests, it missed measured formation enthalpies by 0.06 eV per atom and volumes by 1.7% on average. Its competing phases and elements may have used any of our builds. Put on one zero, their energies agreed within 0.13 meV per atom in nine of ten, but about one magnetic run in fifty ended in another state."}}, "run_times": {"relaxation_and_ground_state": ["The learned potential PET-MAD, first guess at the structure, which DFT may not use (20 atoms): 12 s on 4 vCPUs (Intel Xeon).", "r²SCAN+rVV10 single point, 2 runs (20 atoms): 12 s (18 k-points, spin-polarised) and 12 s (81 k-points) on 16 vCPUs (AMD EPYC).", "r²SCAN+rVV10 single point (20 atoms, 15 k-points): 18 s on 4 vCPUs (AMD EPYC).", "r²SCAN+rVV10 relaxation (20 atoms, 18 k-points, 9 steps): 27 s on 16 vCPUs (AMD EPYC).", "r²SCAN+rVV10 single point with band energies, 3 runs (20 atoms, 18 k-points): from 10 s (bands at 11 k-points) to 30 s (bands at 67 k-points) on 16 vCPUs (AMD EPYC), summing to 54 s.", "r²SCAN+rVV10+SOC single point with band energies (20 atoms, 15 k-points, bands at 13 k-points): 28 s on 16 vCPUs (AMD EPYC).", "Together these used 37 vCPU-minutes."]}}